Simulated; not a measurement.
{"formula": "BaC2O2N2", "space_group": "R-3c", "property": "Seebeck coefficient against doping and temperature", "of": {"carriers": "holes"}, "method": {"name": "Boltzmann equation at a constant relaxation time, on r²SCAN's bands with spin–orbit coupling", "program": "The DFT code and BoltzTraP2 26.3.1", "known_error": "In our only tests with gaps over 1 eV in r²SCAN, on three oxides and TiCoSb, whose gaps reach 2.2 eV, it fell short of all 14 measured coefficients, typically by a third. Our checks add no k-points between the lines that a note describes, so a value can occasionally be off by several times what they show, above all where many bands cross near an edge, as in a supercell."}, "notes": ["Each mass is that of one parabolic band with as many holes and the same conductivity or Seebeck coefficient.", "The values without an axis are for grains of all orientations side by side.", "While one sign of carrier conducts, the coefficient depends on how the relaxation time changes with energy, and not on its length. The second set of values has scattering in proportion to the density of states, which in doped crystals missed measurements by more, nearly always falling short, and sometimes had the wrong sign.", "Doping only moves the Fermi level in the static crystal's bands, which is crude at 10²¹ per cm³. Phonon drag and polarons are left out, and whether the crystal can be so doped or so heated isn't calculated.", "The remaining notes are on the crystal's structure and ground state.", "The gap in r²SCAN is typically 20 to 30% too narrow, by our tests."], "caution": "Some of these results are doubtful; see the notes after them.", "structure": {"cell": {"a": 7.101, "c": 40.674}, "sites": [["Ba", "6a", 0, 0, 0.25], ["Ba", "12c", 0, 0, 0.1498], ["C", "36f", 0.038, 0.2023, 0.4621], ["O", "36f", 0.0068, 0.2685, 0.703], ["N", "36f", 0.0391, 0.2107, 0.5385]], "relaxed_in": "r²SCAN", "starting_structure": "a calculated one from the Materials Project"}, "values": {"net_doping_per_cm3": [1e+18, 1e+19, 1e+20, 1e+21], "seebeck_coefficient_microvolt_per_K": {"300 K": [774, 576, 377, 175], "600 K": [834, 636, 437, 239], "900 K": [872, 673, 475, 277]}, "seebeck_coefficient_with_scattering_by_density_of_states_microvolt_per_K": {"300 K": [765, 567, 368, 164], "600 K": [821, 622, 424, 225], "900 K": [862, 664, 466, 268]}, "seebeck_coefficient_by_axis_microvolt_per_K": {"a": {"300 K": [774, 575, 376, 174], "600 K": [833, 634, 436, 238], "900 K": [870, 672, 473, 275]}, "c": {"300 K": [null, null, null, null], "600 K": [null, null, null, null], "900 K": [null, null, null, null]}}, "conductivity_over_relaxation_time_1e18_per_ohm_m_s": {"300 K": [0.0017, 0.017, 0.17, 1.5], "600 K": [0.00089, 0.0089, 0.088, 0.82], "900 K": [0.00059, 0.0059, 0.059, 0.56]}, "conductivity_over_relaxation_time_by_axis_1e18_per_ohm_m_s": {"a": {"300 K": [0.0023, 0.023, 0.23, 2.0], "600 K": [0.0012, 0.012, 0.12, 1.1], "900 K": [0.00079, 0.0079, 0.079, 0.75]}, "c": {"300 K": [null, null, null, null], "600 K": [null, null, null, null], "900 K": [null, null, null, null]}}, "fermi_level_below_the_valence_band_top_eV": {"300 K": [-0.2, -0.14, -0.08, -0.01], "600 K": [-0.44, -0.32, -0.2, -0.08], "900 K": [-0.7, -0.52, -0.34, -0.16]}, "conductivity_mass_in_electron_masses": {"300 K": [17, 17, 17, 19], "600 K": [32, 32, 32, 34], "900 K": [47, 47, 48, 50]}, "seebeck_mass_in_electron_masses": {"300 K": [8.8, 8.8, 8.7, 7.7], "600 K": [7.0, 7.0, 7.0, 6.7], "900 K": [6.2, 6.2, 6.2, 6.1]}, "highest_power_factor_over_relaxation_time_1e10_W_per_m_K2_s": {"300 K": 4.6, "600 K": 4.7, "900 K": 4.3}, "doping_at_that_power_factor_per_cm3": {"300 K": 8e+20, "600 K": 1e+21, "900 K": 1e+21}, "seebeck_coefficient_at_that_power_factor_microvolt_per_K": {"300 K": 199, "600 K": 239, "900 K": 277}, "gap_of_these_bands_eV": 5.07}, "ground_state": {"method": "r²SCAN", "program": "dft", "energy_above_hull_meV_per_atom": 0, "magnetic_order": "none"}, "notes_on_the_results": {"notes": ["The holes are so heavy that they may hop rather than move in bands, which the calculation assumes.", "The bands have a gap of 5.07 eV, against a gap of 5.07 eV without spin–orbit coupling.", "The sums count the calculated bands' states within 1.2 eV of the band edges, with BoltzTraP2's limit on the Fermi function's argument (fd._FD_XMAX) set to 60. For the second set, our script finds the mean squared velocity at each energy in bins of 0.005 meV, on up to eight randomly shifted k-meshes.", "BoltzTraP2 interpolated the bands from 79 k-points that symmetry leaves distinct, and misses further points near the edges by about 3 meV. The crystal's lattice planes lie up to 13.6 Å apart, so each k-point near a band edge was put on a line of 12 across the zone, at right angles to those planes. As a check, the sums were repeated with lines of half as many, and with a Fourier series that is smoother from one line to the next, each time with other random shifts. That changes the given tables of Seebeck coefficients and conductivities by 4% or less, with a coefficient's size taken as at least 86 μV/K and at most 500. Any that it changes by over 5%, or doesn't give, is null, as is an axis's coefficient wherever its conductivity is. So is any mass or power factor that rests on one, or itself changes by over 10%, or whose best doping isn't settled.", "The highest power factor is sought among the dopings of 10¹⁷ to 10²¹ per cm³ that give the coefficient the carriers' own sign, and leave the Fermi level within 0.5 eV of the gap. At 600 and 900 K it is still rising at one of those limits.", "The remaining notes are on the crystal's structure and ground state.", "An estimate puts this formula's other structure higher. It rests on a stored DFT result in the DFT code's r²SCAN+rVV10, shifted by a fit to the scale of the DFT code's r²SCAN. Only the shift depends on a structure that a learned potential relaxed."]}, "run_times": {"this_property": ["r²SCAN+SOC single point with band energies, 2 runs (42 atoms, 25 k-points): 27 s (bands at 12 k-points) and 57 s (bands at 39 k-points) on 16 vCPUs (AMD EPYC).", "r²SCAN+SOC single point with band energies (42 atoms, 25 k-points, bands at 62 k-points): 4.9 min on 16 vCPUs (Intel Xeon).", "BoltzTraP2, band interpolation and Boltzmann transport, 3 runs (42 atoms, 38 bands): from 17 s (42 irreducible k-points) to 21 s (79 irreducible k-points) on 4 vCPUs (AMD EPYC), summing to 57 s.", "Together these used 1.7 vCPU-hours."]}}